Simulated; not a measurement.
{"series": "Crystals in Pnma with 4 Cd, 4 Sr and 4 X in the primitive cell: Hall coefficients", "what_changes": "the element X, and at times its site or the structure's type", "about": "These values are gathered from the members' own records, and the series may have further members that aren't given here. A pair of members is compared in the methods that have both. The methods disagree on it if two put it in opposite orders, each by more than any stated margin, and it's otherwise too close to tell if one is within that margin. Signs are counted likewise. A percentage is null where the mean size is within the margin. Agreement between methods doesn't show that they're right.", "quantities": [{"quantity": "the mean weak-field Hall coefficient at 295 K, for equal mean free paths, in 1e-10 m³/C", "methods_and_checks": ["Plane-wave PAW DFT, on perfect crystals at zero pressure, some of which may really be disordered, or stable only at another pressure or temperature. The main method is r²SCAN. Every method takes the main one's 0 K lattice. The transport is semiclassical, and the scattering isn't calculated: all states are assumed to have equal paths. The mean is a third of the Hall tensor's trace, and is negative for electrons. Our Hall coefficients missed their lab check, which was fixed beforehand for equal paths. In 15 nonmagnetic compounds at room temperature, two of them silicides and none an aluminide, the main method's differed from the measured ones by a median 59%, with one sign wrong, and 5 of 14 elements' signs were wrong too. For equal times the compounds' differed by 57%, with no sign wrong. With the phonons' own scattering they differed by 39%, with no sign wrong, in the 14 that gave a value. Most of the measurements are of films or were read off figures, and three doubtful ones were left out. Other studies of three of our worst misses, which we looked for only afterwards, differ from those used by up to tenfold and lie nearer to ours, so these figures may overstate our errors up to twofold."], "members": [{"member": "SrCdGe (Pnma)", "note": "In r²SCAN, LAK, HSE06 and r²SCAN with spin–orbit coupling its Fermi surface is small, so a slight shift of its bands or slight doping could change these values greatly. The mean Hall coefficient's sign depends on the scattering: r²SCAN's for equal paths is the opposite of that for equal times, and so may be wrong. In r²SCAN its bands' parts of the mean Hall coefficient for equal paths nearly cancel, so unequal scattering could change even its sign. In PBEsol the Hall tensor's terms change sharply with energy, which our row of energies may not resolve, so at 295 K it may be 10% off or more.", "r²SCAN": -29.3, "PBEsol": -9.73, "LAK": -33.8, "HSE06": -56.4, "r²SCAN with spin–orbit coupling": -42.6}, {"member": "SrAuCd (Pnma)", "note": "In HSE06 the program warned of a possible lower state, with a gap or unpaired spins, though true metals can get that warning too. None was searched for.", "r²SCAN": 1.14, "PBEsol": 1.6, "LAK": 0.987, "HSE06": 1.39, "r²SCAN with spin–orbit coupling": 1.52}], "agreement": {"margin": 0.05, "all methods": {"on_each_member's_sign": {"agree": 2, "disagree": 0}, "on_each_pair's_order": {"agree": 1, "disagree": 0}}, "PBEsol against r²SCAN": {"on_each_member's_sign": {"agree": 2, "disagree": 0}, "on_each_pair's_order": {"agree": 1, "disagree": 0}, "mean_difference": 10.0, "mean_absolute_difference_as_percent_of_the_mean_size": 65.8, "mean_absolute_difference_in_changes_between_members_as_percent_of_their_mean_size": 62.8}, "LAK against r²SCAN": {"on_each_member's_sign": {"agree": 2, "disagree": 0}, "on_each_pair's_order": {"agree": 1, "disagree": 0}, "mean_difference": -2.33, "mean_absolute_difference_as_percent_of_the_mean_size": 15.3, "mean_absolute_difference_in_changes_between_members_as_percent_of_their_mean_size": 14.3}, "HSE06 against r²SCAN": {"on_each_member's_sign": {"agree": 2, "disagree": 0}, "on_each_pair's_order": {"agree": 1, "disagree": 0}, "mean_difference": -13.4, "mean_absolute_difference_as_percent_of_the_mean_size": 89.8, "mean_absolute_difference_in_changes_between_members_as_percent_of_their_mean_size": 89.8}, "r²SCAN with spin–orbit coupling against r²SCAN": {"on_each_member's_sign": {"agree": 2, "disagree": 0}, "on_each_pair's_order": {"agree": 1, "disagree": 0}, "mean_difference": -6.46, "mean_absolute_difference_as_percent_of_the_mean_size": 44.9, "mean_absolute_difference_in_changes_between_members_as_percent_of_their_mean_size": 44.9}}}, {"quantity": "the mean weak-field Hall coefficient at 295 K, for equal relaxation times, in 1e-10 m³/C", "methods_and_checks": ["Plane-wave PAW DFT, on perfect crystals at zero pressure, some of which may really be disordered, or stable only at another pressure or temperature. The main method is r²SCAN. Every method takes the main one's 0 K lattice. The transport is semiclassical, and the scattering isn't calculated: all states are assumed to have equal times. The mean is a third of the Hall tensor's trace, and is negative for electrons. Our Hall coefficients missed their lab check, which was fixed beforehand for equal paths. In 15 nonmagnetic compounds at room temperature, two of them silicides and none an aluminide, the main method's differed from the measured ones by a median 59%, with one sign wrong, and 5 of 14 elements' signs were wrong too. For equal times the compounds' differed by 57%, with no sign wrong. With the phonons' own scattering they differed by 39%, with no sign wrong, in the 14 that gave a value. Most of the measurements are of films or were read off figures, and three doubtful ones were left out. Other studies of three of our worst misses, which we looked for only afterwards, differ from those used by up to tenfold and lie nearer to ours, so these figures may overstate our errors up to twofold."], "members": [{"member": "SrCdGe (Pnma)", "note": "In r²SCAN, LAK, HSE06 and r²SCAN with spin–orbit coupling its Fermi surface is small, so a slight shift of its bands or slight doping could change these values greatly. The mean Hall coefficient's sign depends on the scattering: r²SCAN's for equal paths is the opposite of that for equal times, and so may be wrong. In r²SCAN its bands' parts of the mean Hall coefficient for equal paths nearly cancel, so unequal scattering could change even its sign. In PBEsol the Hall tensor's terms change sharply with energy, which our row of energies may not resolve, so at 295 K it may be 10% off or more.", "r²SCAN": 7.73, "PBEsol": 0.23, "LAK": 151.0, "HSE06": 31.4, "r²SCAN with spin–orbit coupling": -39.9}, {"member": "SrAuCd (Pnma)", "note": "In HSE06 the program warned of a possible lower state, with a gap or unpaired spins, though true metals can get that warning too. None was searched for.", "r²SCAN": 0.344, "PBEsol": 1.09, "LAK": 0.216, "HSE06": 0.943, "r²SCAN with spin–orbit coupling": 1.33}], "agreement": {"margin": 0.05, "all methods": {"on_each_member's_sign": {"agree": 1, "disagree": 1}, "on_each_pair's_order": {"agree": 0, "disagree": 1}}, "PBEsol against r²SCAN": {"on_each_member's_sign": {"agree": 2, "disagree": 0}, "on_each_pair's_order": {"agree": 0, "disagree": 1}, "mean_difference": -3.38, "mean_absolute_difference_as_percent_of_the_mean_size": 102.1, "mean_absolute_difference_in_changes_between_members_as_percent_of_their_mean_size": 111.6}, "LAK against r²SCAN": {"on_each_member's_sign": {"agree": 2, "disagree": 0}, "on_each_pair's_order": {"agree": 1, "disagree": 0}, "mean_difference": 71.6, "mean_absolute_difference_as_percent_of_the_mean_size": 1776.0, "mean_absolute_difference_in_changes_between_members_as_percent_of_their_mean_size": 1941.5}, "HSE06 against r²SCAN": {"on_each_member's_sign": {"agree": 2, "disagree": 0}, "on_each_pair's_order": {"agree": 1, "disagree": 0}, "mean_difference": 12.1, "mean_absolute_difference_as_percent_of_the_mean_size": 300.6, "mean_absolute_difference_in_changes_between_members_as_percent_of_their_mean_size": 312.4}, "r²SCAN with spin–orbit coupling against r²SCAN": {"on_each_member's_sign": {"agree": 1, "disagree": 1}, "on_each_pair's_order": {"agree": 0, "disagree": 1}, "mean_difference": -23.3, "mean_absolute_difference_as_percent_of_the_mean_size": 602.1, "mean_absolute_difference_in_changes_between_members_as_percent_of_their_mean_size": 658.2}}}, {"quantity": "the transverse magnetoresistance at 295 K, in 10 T and for a path of 10 nm, in %", "methods_and_checks": ["Plane-wave PAW DFT, on perfect crystals at zero pressure, some of which may really be disordered, or stable only at another pressure or temperature. The main method is r²SCAN. Every method takes the main one's 0 K lattice. The transport is semiclassical, and the scattering isn't calculated: all states are assumed to have equal paths. It's a mean over three axes at right angles, and has no lab check."], "members": [{"member": "SrCdGe (Pnma)", "note": "In r²SCAN, LAK, HSE06 and r²SCAN with spin–orbit coupling its Fermi surface is small, so a slight shift of its bands or slight doping could change these values greatly.", "r²SCAN": 6.8, "PBEsol": 5.4, "LAK": 7.8, "HSE06": 8.0, "r²SCAN with spin–orbit coupling": 6.5}, {"member": "SrAuCd (Pnma)", "note": "In HSE06 the program warned of a possible lower state, with a gap or unpaired spins, though true metals can get that warning too. None was searched for.", "r²SCAN": 2.7, "PBEsol": 2.9, "LAK": 2.6, "HSE06": 2.8, "r²SCAN with spin–orbit coupling": 2.5}], "agreement": {"margin": 0.01, "all methods": {"on_each_member's_sign": {"agree": 2, "disagree": 0}, "on_each_pair's_order": {"agree": 1, "disagree": 0}}, "PBEsol against r²SCAN": {"on_each_member's_sign": {"agree": 2, "disagree": 0}, "on_each_pair's_order": {"agree": 1, "disagree": 0}, "mean_difference": -0.6, "mean_absolute_difference_as_percent_of_the_mean_size": 16.8, "mean_absolute_difference_in_changes_between_members_as_percent_of_their_mean_size": 39.0}, "LAK against r²SCAN": {"on_each_member's_sign": {"agree": 2, "disagree": 0}, "on_each_pair's_order": {"agree": 1, "disagree": 0}, "mean_difference": 0.45, "mean_absolute_difference_as_percent_of_the_mean_size": 11.6, "mean_absolute_difference_in_changes_between_members_as_percent_of_their_mean_size": 26.8}, "HSE06 against r²SCAN": {"on_each_member's_sign": {"agree": 2, "disagree": 0}, "on_each_pair's_order": {"agree": 1, "disagree": 0}, "mean_difference": 0.65, "mean_absolute_difference_as_percent_of_the_mean_size": 13.7, "mean_absolute_difference_in_changes_between_members_as_percent_of_their_mean_size": 26.8}, "r²SCAN with spin–orbit coupling against r²SCAN": {"on_each_member's_sign": {"agree": 2, "disagree": 0}, "on_each_pair's_order": {"agree": 1, "disagree": 0}, "mean_difference": -0.25, "mean_absolute_difference_as_percent_of_the_mean_size": 5.3, "mean_absolute_difference_in_changes_between_members_as_percent_of_their_mean_size": 2.4}}}]}